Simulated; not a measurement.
{"formula": "ErZn3P3", "space_group": "P6_3/mmc", "property": "band gap", "method": {"name": "HSE06, without phonons or spin–orbit coupling", "program": "our DFT code", "known_error": "In our tests on six semiconductors with 4f electrons in the core, HSE06's gap was narrower than the measured one, mostly an edge of absorption, by 0.35 eV on average and by up to 0.6."}, "notes": ["Real 4f levels can lie within the gap, and absorb light below it.", "The remaining notes are on the crystal's structure and ground state.", "Er is calculated as trivalent, with its 4f electrons held in the core, so their moment and levels are left out. Its PAW file is pslibrary's, regenerated with an added f projector that was set by agreement with VASP."], "structure": {"cell": {"a": 3.957, "c": 19.707}, "sites": [["Er", "2a", 0, 0, 0], ["Zn", "2c", "1/3", "2/3", 0.25], ["Zn", "4f", "1/3", "2/3", 0.6285], ["P", "2d", "1/3", "2/3", 0.75], ["P", "4f", "1/3", "2/3", 0.0835]], "relaxed_in": "r²SCAN", "starting_structure": "a calculated one from the Materials Project"}, "values": {"band_gap_eV": 0.83, "gap_type": "indirect", "valence_top_at": "Γ", "conduction_bottom_at": "M", "least_direct_gap_eV": 2.03, "least_direct_gap_at": "Γ"}, "ground_state": {"method": "r²SCAN", "program": "our DFT code", "energy_above_hull_meV_per_atom": 0, "band_gap_eV": 0.49, "magnetic_order_without_4f_moments": "none"}, "run_times": {"this_property": ["Our DFT code, HSE06 single point with band energies (14 atoms, 98 k-points, bands at 3 k-points): 89 s on 16 vCPUs (AMD EPYC)."]}}